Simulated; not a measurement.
{"formula": "CsGaBiH", "space_group": "P3m1", "property": "spin–orbit splittings at the band edges", "method": {"name": "r²SCAN with spin–orbit coupling", "program": "dft", "known_error": "In our tests on 11 semiconductors with no atom heavier than tellurium, r²SCAN's split-off energies were typically 5% under the measured ones (in Carrier and Wei, arXiv:cond-mat/0403409), while its gaps are usually too narrow, and its spin splittings have had only one test against measurement (Sakano et al., arXiv:1205.3005)."}, "notes": ["The bands, and so the gap, were made self-consistent with spin–orbit coupling, with no atom moved.", "The remaining notes are on the crystal's structure and ground state.", "Without spin–orbit coupling, the gap in r²SCAN+rVV10 of a compound of Pb, Bi or Po can be far wider than the real one, as it is in PbTe and Bi₂Te₃.", "With spin–orbit coupling a gap in r²SCAN+rVV10 is usually too narrow, so it needn't be nearer the real one than the gap without."], "structure": {"cell": {"a": 4.538, "c": 6.562}, "sites": [["Cs", "1a", 0, 0, 0], ["Ga", "1b", "1/3", "2/3", 0.4065], ["Bi", "1c", "2/3", "1/3", 0.5492], ["H", "1b", "1/3", "2/3", 0.1589]], "relaxed_in": "r²SCAN+rVV10", "starting_structure": "a calculated one from the Alexandria database"}, "values": {"r²SCAN_gap_without_the_coupling_eV": 0.13, "r²SCAN_gap_with_the_coupling_eV": 0.0}, "ground_state": {"method": "r²SCAN+rVV10", "program": "dft", "energy_above_hull_meV_per_atom": 0, "magnetic_order": "none"}, "notes_on_the_results": {"notes": ["With the coupling any gap is under 0.05 eV in this functional, so there are no band edges to tell of."]}, "run_times": {"this_property": ["r²SCAN single point, 2 runs (4 atoms): 6 s (384 k-points) and 10 s (100 k-points) on 4 vCPUs (Intel Xeon).", "r²SCAN single point with band energies, 2 runs (4 atoms, 240 k-points): 4 s (bands at 3 k-points) and 13 s (bands at 141 k-points) on 4 vCPUs (Intel Xeon).", "r²SCAN+SOC single point with band energies (4 atoms, 144 k-points, with a search for the band edges over many further k-points): 6 s on 16 vCPUs (AMD EPYC).", "Together these used 3.8 vCPU-minutes."]}}